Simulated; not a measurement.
{"material": "amorphous La₁O₀.₉₁N₀.₃₉ on 4H-SiC", "family": "amorphous insulators on GaN and silicon carbide", "design": {"channel": "4H-SiC", "host": "La", "guest": null, "share": 0.3, "nitrogen": 0.3}, "what": "one periodic stack of amorphous La₁O₀.₉₁N₀.₃₉ and 4H-SiC(0001), with two interfaces", "formula": "La38C120H24N18O42Si120", "method": "Quenched from the melt with the learned potential PET-MAD, and partly relaxed in r²SCAN with the channel's inner planes held. The barriers use this stack's line-up, HSE06 edges for the channel, and dielectric-dependent PBE0 edges for the vibrating glass. The channel is two mirrored halves, whose backs are capped with hydrogen and face each other across a gap.", "check_against_measurements": {"summary": "Barriers for holes were compared with 18 photoemission values from three groups, mostly of simple oxides on GaN. A change of insulator within one group's values was 0.63 eV off, against 1.03 eV for predicting no change, but among the metal oxides alone it was hardly better than predicting no change. Barriers for electrons failed the same check (1.6 eV off, no better than no change), and oxynitrides, the interface's own dipole and the other properties are unchecked.", "properties": {"barrier for holes": {"bar": "missed, with an error in a change of 0.63 eV, where 0.5 was allowed and predicting no change gives 1.03", "least_change_taken_as_resolved": "0.65 eV"}}, "failed": {"barrier for electrons": "an error in a change of 1.63 eV, against a bar of 0.50 and 1.60 for predicting no change"}}, "known_limit": "Against 12 measured cases on GaN and SiC, ten of this method's conduction edges were within about 0.8 eV, as often high as low. MgO's was about 3 eV too low, and that of an oxide of Al and Ti 1.5 eV too high. So a change in the barrier for electrons between insulators was no better than predicting none.", "caveats": ["By our own rule, a cell is partly crystallised if its cations' strongest Bragg peak is over half a perfect crystal's. Glassy ones have 0.15 to 0.4 of it, and some lie between.", "The hybrid's gaps of these glasses can miss those of real films by about 2 eV either way. Silica's is 9.9 eV against a measured 8.9 (Afanas'ev and Stesmans, 2000), and MgO's barriers on GaN are 2.3 eV for holes and 0.1 for electrons, against a measured 1.2 and 2.8 (Supardan and colleagues, 2019)."], "quench_ps": 13.8, "partly_crystallised": false, "strongest_bragg_peak_of_the_cations": 0.262, "barriers_ev": {"electrons": -0.589, "holes": 0.251}, "r2scan_gap_at_one_k_point_ev": 0.675, "largest_force_left_ev_angstrom": 0.048, "structure_from_learned_potential": {"lattice_angstrom": [[9.228, 5.328, 0.0], [-9.228, 5.328, 0.0], [0.0, 0.0, 48.664]], "sites_fractional": [["Si", 0.9995, 0.499, 0.5673], ["Si", 0.1685, 0.8298, 0.5641], ["Si", 0.0028, 0.0033, 0.5564], ["Si", 0.1648, 0.3305, 0.5669], ["Si", 0.3343, 0.6661, 0.564], ["Si", 0.3376, 0.165, 0.5662], ["Si", 0.4982, 0.5005, 0.564], ["Si", 0.6668, 0.8376, 0.5629], ["Si", 0.4982, 0.997, 0.5528], ["Si", 0.6664, 0.3397, 0.563], ["Si", 0.831, 0.6713, 0.5667], ["Si", 0.8341, 0.1688, 0.5637], ["C", 0.1662, 0.6644, 0.5511], ["C", 0.331, 0.9978, 0.5498], ["C", 0.1722, 0.1691, 0.5506], ["C", 0.3305, 0.4979, 0.5512], ["C", 0.4995, 0.8308, 0.5485], ["C", 0.4984, 0.3333, 0.5505], ["C", 0.6659, 0.6692, 0.5509], ["C", 0.8344, 0.0027, 0.5497], ["C", 0.666, 0.1681, 0.5501], ["C", 0.8352, 0.5045, 0.5516], ["C", 0.0018, 0.8335, 0.5509], ["C", 0.9999, 0.3335, 0.5514], ["Si", 0.1657, 0.6651, 0.5123], ["Si", 0.3318, 0.9997, 0.5106], ["Si", 0.1686, 0.1685, 0.5115], ["Si", 0.3319, 0.499, 0.5123], ["Si", 0.4993, 0.8312, 0.5101], ["Si", 0.4994, 0.3338, 0.5119], ["Si", 0.6665, 0.6663, 0.5121], ["Si", 0.8338, 0.0007, 0.5107], ["Si", 0.6678, 0.1686, 0.5106], ["Si", 0.8339, 0.5015, 0.5126], ["Si", 0.9998, 0.8321, 0.5114], ["Si", 0.0008, 0.3344, 0.5125], ["C", 0.1667, 0.5, 0.4986], ["C", 0.3333, 0.8333, 0.4986], ["C", 0.1667, 1.0, 0.4986], ["C", 0.3333, 0.3333, 0.4986], ["C", 0.5, 0.6667, 0.4986], ["C", 0.5, 0.1667, 0.4986], ["C", 0.6667, 0.5, 0.4986], ["C", 0.8333, 0.8333, 0.4986], ["C", 0.6667, 1.0, 0.4986], ["C", 0.8333, 0.3333, 0.4986], ["C", 0.0, 0.6667, 0.4986], ["C", 0.0, 0.1667, 0.4986], ["Si", 0.1667, 0.5, 0.4597], ["Si", 0.3333, 0.8333, 0.4597], ["Si", 0.1667, 1.0, 0.4597], ["Si", 0.3333, 0.3333, 0.4597], ["Si", 0.5, 0.6667, 0.4597], ["Si", 0.5, 0.1667, 0.4597], ["Si", 0.6667, 0.5, 0.4597], ["Si", 0.8333, 0.8333, 0.4597], ["Si", 0.6667, 1.0, 0.4597], ["Si", 0.8333, 0.3333, 0.4597], ["Si", 0.0, 0.6667, 0.4597], ["Si", 0.0, 0.1667, 0.4597], ["C", 0.1667, 0.6667, 0.4467], ["C", 0.3333, 0.0, 0.4467], ["C", 0.1667, 0.1667, 0.4467], ["C", 0.3333, 0.5, 0.4467], ["C", 0.5, 0.8333, 0.4467], ["C", 0.5, 0.3333, 0.4467], ["C", 0.6667, 0.6667, 0.4467], ["C", 0.8333, 0.0, 0.4467], ["C", 0.6667, 0.1667, 0.4467], ["C", 0.8333, 0.5, 0.4467], ["C", 0.0, 0.8333, 0.4467], ["C", 0.0, 0.3333, 0.4467], ["Si", 0.1667, 0.6667, 0.4079], ["Si", 0.3333, 0.0, 0.4079], ["Si", 0.1667, 0.1667, 0.4079], ["Si", 0.3333, 0.5, 0.4079], ["Si", 0.5, 0.8333, 0.4079], ["Si", 0.5, 0.3333, 0.4079], ["Si", 0.6667, 0.6667, 0.4079], ["Si", 0.8333, 0.0, 0.4079], ["Si", 0.6667, 0.1667, 0.4079], ["Si", 0.8333, 0.5, 0.4079], ["Si", 0.0, 0.8333, 0.4079], ["Si", 0.0, 0.3333, 0.4079], ["C", 1.0, 0.5, 0.3951], ["C", 0.1667, 0.8333, 0.3951], ["C", 0.0, 0.0, 0.3951], ["C", 0.1667, 0.3333, 0.3951], ["C", 0.3333, 0.6667, 0.3951], ["C", 0.3333, 0.1667, 0.3951], ["C", 0.5, 0.5, 0.3951], ["C", 0.6667, 0.8333, 0.3951], ["C", 0.5, 1.0, 0.3951], ["C", 0.6667, 0.3333, 0.3951], ["C", 0.8333, 0.6667, 0.3951], ["C", 0.8333, 0.1667, 0.3951], ["Si", 1.0, 0.5, 0.3562], ["Si", 0.1667, 0.8333, 0.3562], ["Si", 0.0, 0.0, 0.3562], ["Si", 0.1667, 0.3333, 0.3562], ["Si", 0.3333, 0.6667, 0.3562], ["Si", 0.3333, 0.1667, 0.3562], ["Si", 0.5, 0.5, 0.3562], ["Si", 0.6667, 0.8333, 0.3562], ["Si", 0.5, 1.0, 0.3562], ["Si", 0.6667, 0.3333, 0.3562], ["Si", 0.8333, 0.6667, 0.3562], ["Si", 0.8333, 0.1667, 0.3562], ["C", 0.1667, 0.6667, 0.3432], ["C", 0.3333, 0.0, 0.3432], ["C", 0.1667, 0.1667, 0.3432], ["C", 0.3333, 0.5, 0.3432], ["C", 0.5, 0.8333, 0.3432], ["C", 0.5, 0.3333, 0.3432], ["C", 0.6667, 0.6667, 0.3432], ["C", 0.8333, 0.0, 0.3432], ["C", 0.6667, 0.1667, 0.3432], ["C", 0.8333, 0.5, 0.3432], ["C", 0.0, 0.8333, 0.3432], ["C", 0.0, 0.3333, 0.3432], ["H", 0.1667, 0.6667, 0.3212], ["H", 0.3333, 0.0, 0.3212], ["H", 0.1667, 0.1667, 0.3212], ["H", 0.3333, 0.5, 0.3212], ["H", 0.5, 0.8333, 0.3212], ["H", 0.5, 0.3333, 0.3212], ["H", 0.6667, 0.6667, 0.3212], ["H", 0.8333, 0.0, 0.3212], ["H", 0.6667, 0.1667, 0.3212], ["H", 0.8333, 0.5, 0.3212], ["H", 0.0, 0.8333, 0.3212], ["H", 0.0, 0.3333, 0.3212], ["Si", 0.0022, 0.4994, 0.995], ["Si", 0.1732, 0.8419, 0.9994], ["Si", 0.0017, 0.9989, 0.007], ["Si", 0.1582, 0.3248, 0.0004], ["Si", 0.334, 0.6711, 0.9979], ["Si", 0.3333, 0.1691, 0.0002], ["Si", 0.4897, 0.4977, 0.9975], ["Si", 0.6776, 0.8321, 0.9968], ["Si", 0.5033, 0.0036, 0.9983], ["Si", 0.6651, 0.3356, 0.9993], ["Si", 0.8388, 0.667, 0.9988], ["Si", 0.8329, 0.1674, 0.0005], ["C", 0.1666, 0.6695, 0.011], ["C", 0.3381, 0.004, 0.0129], ["C", 0.1687, 0.1671, 0.0148], ["C", 0.3259, 0.4991, 0.012], ["C", 0.5057, 0.8353, 0.0107], ["C", 0.4986, 0.3356, 0.0125], ["C", 0.667, 0.663, 0.0114], ["C", 0.8341, 0.0011, 0.0137], ["C", 0.6666, 0.1683, 0.0125], ["C", 0.8364, 0.4996, 0.0115], ["C", 0.0024, 0.8317, 0.0137], ["C", 0.9981, 0.3341, 0.0126], ["Si", 0.1664, 0.6666, 0.0505], ["Si", 0.3348, 0.0006, 0.0516], ["Si", 0.1675, 0.1674, 0.053], ["Si", 0.332, 0.5003, 0.051], ["Si", 0.5011, 0.8334, 0.0505], ["Si", 0.5002, 0.3343, 0.0513], ["Si", 0.6662, 0.6654, 0.0506], ["Si", 0.8327, 0.9998, 0.0523], ["Si", 0.6663, 0.167, 0.0514], ["Si", 0.8341, 0.4998, 0.0507], ["Si", 0.0002, 0.8322, 0.0524], ["Si", 0.9998, 0.3347, 0.0513], ["C", 0.1667, 0.5, 0.0646], ["C", 0.3333, 0.8333, 0.0646], ["C", 0.1667, 1.0, 0.0646], ["C", 0.3333, 0.3333, 0.0646], ["C", 0.5, 0.6667, 0.0646], ["C", 0.5, 0.1667, 0.0646], ["C", 0.6667, 0.5, 0.0646], ["C", 0.8333, 0.8333, 0.0646], ["C", 0.6667, 1.0, 0.0646], ["C", 0.8333, 0.3333, 0.0646], ["C", 0.0, 0.6667, 0.0646], ["C", 0.0, 0.1667, 0.0646], ["Si", 0.1667, 0.5, 0.1035], ["Si", 0.3333, 0.8333, 0.1035], ["Si", 0.1667, 1.0, 0.1035], ["Si", 0.3333, 0.3333, 0.1035], ["Si", 0.5, 0.6667, 0.1035], ["Si", 0.5, 0.1667, 0.1035], ["Si", 0.6667, 0.5, 0.1035], ["Si", 0.8333, 0.8333, 0.1035], ["Si", 0.6667, 1.0, 0.1035], ["Si", 0.8333, 0.3333, 0.1035], ["Si", 0.0, 0.6667, 0.1035], ["Si", 0.0, 0.1667, 0.1035], ["C", 0.1667, 0.6667, 0.1164], ["C", 0.3333, 0.0, 0.1164], ["C", 0.1667, 0.1667, 0.1164], ["C", 0.3333, 0.5, 0.1164], ["C", 0.5, 0.8333, 0.1164], ["C", 0.5, 0.3333, 0.1164], ["C", 0.6667, 0.6667, 0.1164], ["C", 0.8333, 0.0, 0.1164], ["C", 0.6667, 0.1667, 0.1164], ["C", 0.8333, 0.5, 0.1164], ["C", 0.0, 0.8333, 0.1164], ["C", 0.0, 0.3333, 0.1164], ["Si", 0.1667, 0.6667, 0.1552], ["Si", 0.3333, 0.0, 0.1552], ["Si", 0.1667, 0.1667, 0.1552], ["Si", 0.3333, 0.5, 0.1552], ["Si", 0.5, 0.8333, 0.1552], ["Si", 0.5, 0.3333, 0.1552], ["Si", 0.6667, 0.6667, 0.1552], ["Si", 0.8333, 0.0, 0.1552], ["Si", 0.6667, 0.1667, 0.1552], ["Si", 0.8333, 0.5, 0.1552], ["Si", 0.0, 0.8333, 0.1552], ["Si", 0.0, 0.3333, 0.1552], ["C", 1.0, 0.5, 0.168], ["C", 0.1667, 0.8333, 0.168], ["C", 0.0, 0.0, 0.168], ["C", 0.1667, 0.3333, 0.168], ["C", 0.3333, 0.6667, 0.168], ["C", 0.3333, 0.1667, 0.168], ["C", 0.5, 0.5, 0.168], ["C", 0.6667, 0.8333, 0.168], ["C", 0.5, 1.0, 0.168], ["C", 0.6667, 0.3333, 0.168], ["C", 0.8333, 0.6667, 0.168], ["C", 0.8333, 0.1667, 0.168], ["Si", 1.0, 0.5, 0.207], ["Si", 0.1667, 0.8333, 0.207], ["Si", 0.0, 0.0, 0.207], ["Si", 0.1667, 0.3333, 0.207], ["Si", 0.3333, 0.6667, 0.207], ["Si", 0.3333, 0.1667, 0.207], ["Si", 0.5, 0.5, 0.207], ["Si", 0.6667, 0.8333, 0.207], ["Si", 0.5, 1.0, 0.207], ["Si", 0.6667, 0.3333, 0.207], ["Si", 0.8333, 0.6667, 0.207], ["Si", 0.8333, 0.1667, 0.207], ["C", 0.1667, 0.6667, 0.2199], ["C", 0.3333, 0.0, 0.2199], ["C", 0.1667, 0.1667, 0.2199], ["C", 0.3333, 0.5, 0.2199], ["C", 0.5, 0.8333, 0.2199], ["C", 0.5, 0.3333, 0.2199], ["C", 0.6667, 0.6667, 0.2199], ["C", 0.8333, 0.0, 0.2199], ["C", 0.6667, 0.1667, 0.2199], ["C", 0.8333, 0.5, 0.2199], ["C", 0.0, 0.8333, 0.2199], ["C", 0.0, 0.3333, 0.2199], ["H", 0.1667, 0.6667, 0.2419], ["H", 0.3333, 0.0, 0.2419], ["H", 0.1667, 0.1667, 0.2419], ["H", 0.3333, 0.5, 0.2419], ["H", 0.5, 0.8333, 0.2419], ["H", 0.5, 0.3333, 0.2419], ["H", 0.6667, 0.6667, 0.2419], ["H", 0.8333, 0.0, 0.2419], ["H", 0.6667, 0.1667, 0.2419], ["H", 0.8333, 0.5, 0.2419], ["H", 0.0, 0.8333, 0.2419], ["H", 0.0, 0.3333, 0.2419], ["La", 0.3437, 0.313, 0.629], ["O", 0.7303, 0.2426, 0.6461], ["O", 0.1804, 0.8701, 0.9663], ["O", 0.9842, 0.1657, 0.8448], ["La", 0.9569, 0.0384, 0.9476], ["La", 0.305, 0.2195, 0.7422], ["O", 0.811, 0.1588, 0.5965], ["N", 0.8292, 0.245, 0.7669], ["La", 0.9869, 0.8138, 0.8258], ["La", 0.8008, 0.5015, 0.6297], ["N", 0.3725, 0.6637, 0.8434], ["La", 0.6354, 0.0065, 0.7526], ["La", 0.9911, 0.6262, 0.6978], ["N", 0.4242, 0.5157, 0.7308], ["O", 0.6608, 0.8661, 0.5949], ["O", 0.5049, 0.0136, 0.9642], ["O", 0.8578, 0.647, 0.9045], ["O", 0.5936, 0.4979, 0.6544], ["La", 0.8082, 0.2961, 0.9345], ["La", 0.5573, 0.094, 0.6149], ["La", 0.0272, 0.9207, 0.6206], ["La", 0.9714, 0.1781, 0.7948], ["O", 0.6587, 0.3351, 0.9657], ["O", 0.3345, 0.6806, 0.964], ["La", 0.297, 0.8322, 0.8616], ["La", 0.827, 0.8389, 0.8909], ["O", 0.7846, 0.9374, 0.7798], ["La", 0.7774, 0.4687, 0.87], ["O", 0.6617, 0.3314, 0.5963], ["O", 0.5307, 0.9988, 0.8402], ["O", 0.316, 0.1683, 0.9672], ["O", 0.5765, 0.666, 0.9067], ["La", 0.3858, 0.0894, 0.9331], ["La", 0.6268, 0.1565, 0.6891], ["O", 0.2486, 0.4002, 0.8878], ["La", 0.2644, 0.0024, 0.6835], ["O", 0.3794, 0.1104, 0.7746], ["La", 0.2919, 0.542, 0.7691], ["La", 0.5508, 0.8494, 0.9351], ["La", 0.5998, 0.4908, 0.7016], ["O", 0.0356, 0.5043, 0.663], ["N", 0.0199, 0.6325, 0.842], ["La", 0.4666, 0.1742, 0.8205], ["N", 0.0006, 0.4962, 0.6023], ["O", 0.1344, 0.1063, 0.6597], ["O", 0.8236, 0.8909, 0.6481], ["La", 0.577, 0.8283, 0.8188], ["N", 0.7703, 0.0207, 0.9082], ["O", 0.131, 0.2841, 0.9673], ["O", 0.1274, 0.2754, 0.7568], ["O", 0.803, 0.0856, 0.7096], ["La", 0.4753, 0.5414, 0.8663], ["La", 0.2506, 0.8606, 0.7569], ["N", 0.1257, 0.9659, 0.7269], ["N", 0.1576, 0.306, 0.6013], ["La", 0.5942, 0.7045, 0.6294], ["O", 0.439, 0.8018, 0.7779], ["O", 0.0882, 0.428, 0.8039], ["N", 0.7172, 0.8452, 0.9626], ["O", 0.8211, 0.72, 0.7075], ["N", 0.0069, 0.4934, 0.9594], ["La", 0.9016, 0.479, 0.795], ["La", 0.2065, 0.6831, 0.6312], ["N", 0.0754, 0.0007, 0.9073], ["O", 0.6038, 0.3075, 0.9076], ["La", 0.11, 0.4583, 0.8533], ["La", 0.7682, 0.1308, 0.8683], ["O", 0.7134, 0.3508, 0.8253], ["O", 0.1734, 0.8349, 0.5973], ["O", 0.4454, 0.0129, 0.6555], ["La", 0.1785, 0.161, 0.8708], ["La", 0.9178, 0.9638, 0.6879], ["O", 0.7307, 0.7521, 0.8451], ["La", 0.0668, 0.7075, 0.9336], ["O", 0.3954, 0.6694, 0.6578], ["N", 0.9871, 0.7349, 0.7804], ["O", 0.4457, 0.2337, 0.7017], ["La", 0.8927, 0.8298, 0.7518], ["O", 0.3203, 0.8618, 0.908], ["O", 0.4978, 0.5009, 0.5973], ["N", 0.4405, 0.9312, 0.719], ["La", 0.2673, 0.4683, 0.9392], ["O", 0.8662, 0.6772, 0.9655], ["N", 0.346, 0.1479, 0.6004], ["La", 0.6567, 0.5317, 0.9386], ["O", 0.8316, 0.1559, 0.9671], ["O", 0.2239, 0.9908, 0.8403], ["La", 0.9686, 0.3255, 0.7285], ["N", 0.1557, 0.5943, 0.7339], ["O", 0.7887, 0.4061, 0.7063], ["La", 0.9749, 0.2968, 0.6305], ["O", 0.0735, 0.7956, 0.6583], ["N", 0.8348, 0.6943, 0.6012], ["O", 0.358, 0.6874, 0.5967], ["N", 0.4608, 0.4911, 0.9631], ["La", 0.376, 0.6857, 0.704], ["N", 0.9025, 0.3617, 0.8842], ["O", 0.4056, 0.3142, 0.8461]]}, "structure_after_r2scan": {"lattice_angstrom": [[9.228, 5.328, 0.0], [-9.228, 5.328, 0.0], [0.0, 0.0, 48.664]], "sites_fractional": [["Si", 1.0, 0.4982, 0.568], ["Si", 0.1696, 0.8289, 0.5642], ["Si", 0.0024, 0.0026, 0.555], ["Si", 0.1646, 0.3289, 0.5669], ["Si", 0.3344, 0.6655, 0.564], ["Si", 0.3371, 0.1634, 0.566], ["Si", 0.4972, 0.4982, 0.564], ["Si", 0.666, 0.8376, 0.563], ["Si", 0.498, 0.9964, 0.5527], ["Si", 0.665, 0.3375, 0.563], ["Si", 0.8292, 0.6696, 0.5666], ["Si", 0.8346, 0.1681, 0.5635], ["C", 0.1658, 0.6633, 0.5514], ["C", 0.3311, 0.9971, 0.5497], ["C", 0.1715, 0.1677, 0.5508], ["C", 0.3303, 0.4971, 0.5513], ["C", 0.499, 0.8306, 0.5485], ["C", 0.498, 0.3323, 0.5504], ["C", 0.6646, 0.6683, 0.5511], ["C", 0.8341, 0.0018, 0.5496], ["C", 0.6663, 0.1673, 0.55], ["C", 0.8349, 0.503, 0.5521], ["C", 0.0015, 0.833, 0.5514], ["C", 0.0002, 0.3333, 0.5517], ["Si", 0.1657, 0.6646, 0.5125], ["Si", 0.332, 0.9995, 0.5106], ["Si", 0.1688, 0.1686, 0.5113], ["Si", 0.3315, 0.4989, 0.5125], ["Si", 0.4989, 0.8308, 0.51], ["Si", 0.4994, 0.3336, 0.512], ["Si", 0.6661, 0.666, 0.5123], ["Si", 0.8335, 0.0005, 0.5106], ["Si", 0.6678, 0.1685, 0.5105], ["Si", 0.8336, 0.5011, 0.5128], ["Si", 0.9997, 0.8318, 0.5113], ["Si", 0.001, 0.3345, 0.5127], ["C", 0.1667, 0.5, 0.4986], ["C", 0.3333, 0.8333, 0.4986], ["C", 0.1667, 1.0, 0.4986], ["C", 0.3333, 0.3333, 0.4986], ["C", 0.5, 0.6667, 0.4986], ["C", 0.5, 0.1667, 0.4986], ["C", 0.6667, 0.5, 0.4986], ["C", 0.8333, 0.8333, 0.4986], ["C", 0.6667, 1.0, 0.4986], ["C", 0.8333, 0.3333, 0.4986], ["C", 0.0, 0.6667, 0.4986], ["C", 0.0, 0.1667, 0.4986], ["Si", 0.1667, 0.5, 0.4597], ["Si", 0.3333, 0.8333, 0.4597], ["Si", 0.1667, 1.0, 0.4597], ["Si", 0.3333, 0.3333, 0.4597], ["Si", 0.5, 0.6667, 0.4597], ["Si", 0.5, 0.1667, 0.4597], ["Si", 0.6667, 0.5, 0.4597], ["Si", 0.8333, 0.8333, 0.4597], ["Si", 0.6667, 1.0, 0.4597], ["Si", 0.8333, 0.3333, 0.4597], ["Si", 0.0, 0.6667, 0.4597], ["Si", 0.0, 0.1667, 0.4597], ["C", 0.1667, 0.6667, 0.4467], ["C", 0.3333, 0.0, 0.4467], ["C", 0.1667, 0.1667, 0.4467], ["C", 0.3333, 0.5, 0.4467], ["C", 0.5, 0.8333, 0.4467], ["C", 0.5, 0.3333, 0.4467], ["C", 0.6667, 0.6667, 0.4467], ["C", 0.8333, 0.0, 0.4467], ["C", 0.6667, 0.1667, 0.4467], ["C", 0.8333, 0.5, 0.4467], ["C", 0.0, 0.8333, 0.4467], ["C", 0.0, 0.3333, 0.4467], ["Si", 0.1667, 0.6667, 0.4079], ["Si", 0.3333, 0.0, 0.4079], ["Si", 0.1667, 0.1667, 0.4079], ["Si", 0.3333, 0.5, 0.4079], ["Si", 0.5, 0.8333, 0.4079], ["Si", 0.5, 0.3333, 0.4079], ["Si", 0.6667, 0.6667, 0.4079], ["Si", 0.8333, 0.0, 0.4079], ["Si", 0.6667, 0.1667, 0.4079], ["Si", 0.8333, 0.5, 0.4079], ["Si", 0.0, 0.8333, 0.4079], ["Si", 0.0, 0.3333, 0.4079], ["C", 1.0, 0.5, 0.3951], ["C", 0.1667, 0.8333, 0.3951], ["C", 0.0, 0.0, 0.3951], ["C", 0.1667, 0.3333, 0.3951], ["C", 0.3333, 0.6667, 0.3951], ["C", 0.3333, 0.1667, 0.3951], ["C", 0.5, 0.5, 0.3951], ["C", 0.6667, 0.8333, 0.3951], ["C", 0.5, 1.0, 0.3951], ["C", 0.6667, 0.3333, 0.3951], ["C", 0.8333, 0.6667, 0.3951], ["C", 0.8333, 0.1667, 0.3951], ["Si", 1.0, 0.5, 0.3562], ["Si", 0.1667, 0.8333, 0.3562], ["Si", 0.0, 0.0, 0.3562], ["Si", 0.1667, 0.3333, 0.3562], ["Si", 0.3333, 0.6667, 0.3562], ["Si", 0.3333, 0.1667, 0.3562], ["Si", 0.5, 0.5, 0.3562], ["Si", 0.6667, 0.8333, 0.3562], ["Si", 0.5, 1.0, 0.3562], ["Si", 0.6667, 0.3333, 0.3562], ["Si", 0.8333, 0.6667, 0.3562], ["Si", 0.8333, 0.1667, 0.3562], ["C", 0.1667, 0.6667, 0.3432], ["C", 0.3333, 0.0, 0.3432], ["C", 0.1667, 0.1667, 0.3432], ["C", 0.3333, 0.5, 0.3432], ["C", 0.5, 0.8333, 0.3432], ["C", 0.5, 0.3333, 0.3432], ["C", 0.6667, 0.6667, 0.3432], ["C", 0.8333, 0.0, 0.3432], ["C", 0.6667, 0.1667, 0.3432], ["C", 0.8333, 0.5, 0.3432], ["C", 0.0, 0.8333, 0.3432], ["C", 0.0, 0.3333, 0.3432], ["H", 0.1667, 0.6667, 0.3212], ["H", 0.3333, 0.0, 0.3212], ["H", 0.1667, 0.1667, 0.3212], ["H", 0.3333, 0.5, 0.3212], ["H", 0.5, 0.8333, 0.3212], ["H", 0.5, 0.3333, 0.3212], ["H", 0.6667, 0.6667, 0.3212], ["H", 0.8333, 0.0, 0.3212], ["H", 0.6667, 0.1667, 0.3212], ["H", 0.8333, 0.5, 0.3212], ["H", 0.0, 0.8333, 0.3212], ["H", 0.0, 0.3333, 0.3212], ["Si", 0.0003, 0.498, 0.9957], ["Si", 0.1724, 0.8407, 0.9996], ["Si", 0.0012, 0.9992, 0.0103], ["Si", 0.157, 0.3245, 0.0005], ["Si", 0.3322, 0.6695, 0.9984], ["Si", 0.3342, 0.1676, 0.0003], ["Si", 0.4897, 0.4975, 0.9978], ["Si", 0.6754, 0.8307, 0.9977], ["Si", 0.5028, 0.002, 0.9985], ["Si", 0.6651, 0.3343, 0.9999], ["Si", 0.8355, 0.6648, 0.999], ["Si", 0.8328, 0.1681, 0.001], ["C", 0.1656, 0.6688, 0.0113], ["C", 0.3374, 0.0025, 0.013], ["C", 0.1684, 0.1663, 0.0145], ["C", 0.3253, 0.4978, 0.0121], ["C", 0.5044, 0.834, 0.011], ["C", 0.4983, 0.3349, 0.0126], ["C", 0.6659, 0.6622, 0.0118], ["C", 0.834, 0.0007, 0.0138], ["C", 0.6659, 0.167, 0.0128], ["C", 0.8354, 0.4994, 0.012], ["C", 0.0009, 0.8317, 0.0133], ["C", 0.998, 0.3338, 0.013], ["Si", 0.1664, 0.6665, 0.0506], ["Si", 0.3352, 0.0003, 0.0515], ["Si", 0.168, 0.1678, 0.0532], ["Si", 0.3316, 0.5001, 0.051], ["Si", 0.5005, 0.8329, 0.0505], ["Si", 0.5003, 0.334, 0.0512], ["Si", 0.6654, 0.6645, 0.0507], ["Si", 0.8322, 0.9999, 0.0528], ["Si", 0.6662, 0.167, 0.0514], ["Si", 0.8336, 0.4994, 0.0508], ["Si", 0.9998, 0.8315, 0.0527], ["Si", 0.9997, 0.335, 0.0514], ["C", 0.1667, 0.5, 0.0646], ["C", 0.3333, 0.8333, 0.0646], ["C", 0.1667, 1.0, 0.0646], ["C", 0.3333, 0.3333, 0.0646], ["C", 0.5, 0.6667, 0.0646], ["C", 0.5, 0.1667, 0.0646], ["C", 0.6667, 0.5, 0.0646], ["C", 0.8333, 0.8333, 0.0646], ["C", 0.6667, 1.0, 0.0646], ["C", 0.8333, 0.3333, 0.0646], ["C", 0.0, 0.6667, 0.0646], ["C", 0.0, 0.1667, 0.0646], ["Si", 0.1667, 0.5, 0.1035], ["Si", 0.3333, 0.8333, 0.1035], ["Si", 0.1667, 1.0, 0.1035], ["Si", 0.3333, 0.3333, 0.1035], ["Si", 0.5, 0.6667, 0.1035], ["Si", 0.5, 0.1667, 0.1035], ["Si", 0.6667, 0.5, 0.1035], ["Si", 0.8333, 0.8333, 0.1035], ["Si", 0.6667, 1.0, 0.1035], ["Si", 0.8333, 0.3333, 0.1035], ["Si", 0.0, 0.6667, 0.1035], ["Si", 0.0, 0.1667, 0.1035], ["C", 0.1667, 0.6667, 0.1164], ["C", 0.3333, 0.0, 0.1164], ["C", 0.1667, 0.1667, 0.1164], ["C", 0.3333, 0.5, 0.1164], ["C", 0.5, 0.8333, 0.1164], ["C", 0.5, 0.3333, 0.1164], ["C", 0.6667, 0.6667, 0.1164], ["C", 0.8333, 0.0, 0.1164], ["C", 0.6667, 0.1667, 0.1164], ["C", 0.8333, 0.5, 0.1164], ["C", 0.0, 0.8333, 0.1164], ["C", 0.0, 0.3333, 0.1164], ["Si", 0.1667, 0.6667, 0.1552], ["Si", 0.3333, 0.0, 0.1552], ["Si", 0.1667, 0.1667, 0.1552], ["Si", 0.3333, 0.5, 0.1552], ["Si", 0.5, 0.8333, 0.1552], ["Si", 0.5, 0.3333, 0.1552], ["Si", 0.6667, 0.6667, 0.1552], ["Si", 0.8333, 0.0, 0.1552], ["Si", 0.6667, 0.1667, 0.1552], ["Si", 0.8333, 0.5, 0.1552], ["Si", 0.0, 0.8333, 0.1552], ["Si", 0.0, 0.3333, 0.1552], ["C", 1.0, 0.5, 0.168], ["C", 0.1667, 0.8333, 0.168], ["C", 0.0, 0.0, 0.168], ["C", 0.1667, 0.3333, 0.168], ["C", 0.3333, 0.6667, 0.168], ["C", 0.3333, 0.1667, 0.168], ["C", 0.5, 0.5, 0.168], ["C", 0.6667, 0.8333, 0.168], ["C", 0.5, 1.0, 0.168], ["C", 0.6667, 0.3333, 0.168], ["C", 0.8333, 0.6667, 0.168], ["C", 0.8333, 0.1667, 0.168], ["Si", 1.0, 0.5, 0.207], ["Si", 0.1667, 0.8333, 0.207], ["Si", 0.0, 0.0, 0.207], ["Si", 0.1667, 0.3333, 0.207], ["Si", 0.3333, 0.6667, 0.207], ["Si", 0.3333, 0.1667, 0.207], ["Si", 0.5, 0.5, 0.207], ["Si", 0.6667, 0.8333, 0.207], ["Si", 0.5, 1.0, 0.207], ["Si", 0.6667, 0.3333, 0.207], ["Si", 0.8333, 0.6667, 0.207], ["Si", 0.8333, 0.1667, 0.207], ["C", 0.1667, 0.6667, 0.2199], ["C", 0.3333, 0.0, 0.2199], ["C", 0.1667, 0.1667, 0.2199], ["C", 0.3333, 0.5, 0.2199], ["C", 0.5, 0.8333, 0.2199], ["C", 0.5, 0.3333, 0.2199], ["C", 0.6667, 0.6667, 0.2199], ["C", 0.8333, 0.0, 0.2199], ["C", 0.6667, 0.1667, 0.2199], ["C", 0.8333, 0.5, 0.2199], ["C", 0.0, 0.8333, 0.2199], ["C", 0.0, 0.3333, 0.2199], ["H", 0.1667, 0.6667, 0.2419], ["H", 0.3333, 0.0, 0.2419], ["H", 0.1667, 0.1667, 0.2419], ["H", 0.3333, 0.5, 0.2419], ["H", 0.5, 0.8333, 0.2419], ["H", 0.5, 0.3333, 0.2419], ["H", 0.6667, 0.6667, 0.2419], ["H", 0.8333, 0.0, 0.2419], ["H", 0.6667, 0.1667, 0.2419], ["H", 0.8333, 0.5, 0.2419], ["H", 0.0, 0.8333, 0.2419], ["H", 0.0, 0.3333, 0.2419], ["La", 0.3418, 0.303, 0.629], ["O", 0.7319, 0.2376, 0.6461], ["O", 0.1762, 0.8672, 0.9665], ["O", 0.9798, 0.15, 0.8453], ["La", 0.9491, 0.0295, 0.9479], ["La", 0.2969, 0.2045, 0.7419], ["O", 0.8137, 0.1585, 0.5964], ["N", 0.8172, 0.2233, 0.7659], ["La", 0.9817, 0.8008, 0.8261], ["La", 0.7949, 0.4989, 0.6287], ["N", 0.3702, 0.6536, 0.8444], ["La", 0.6224, 0.9832, 0.7508], ["La", 0.9835, 0.6127, 0.6988], ["N", 0.4077, 0.4965, 0.7298], ["O", 0.6593, 0.8697, 0.5949], ["O", 0.5042, 0.0089, 0.9644], ["O", 0.8527, 0.6319, 0.9048], ["O", 0.5891, 0.4874, 0.6535], ["La", 0.8069, 0.2907, 0.9352], ["La", 0.5619, 0.0862, 0.6144], ["La", 0.0295, 0.915, 0.6208], ["La", 0.957, 0.1601, 0.7947], ["O", 0.6603, 0.3332, 0.9664], ["O", 0.3312, 0.6768, 0.9645], ["La", 0.2928, 0.8232, 0.8627], ["La", 0.8295, 0.8282, 0.891], ["O", 0.7698, 0.9199, 0.7797], ["La", 0.7745, 0.4539, 0.8697], ["O", 0.6585, 0.3251, 0.5964], ["O", 0.5278, 0.9898, 0.8417], ["O", 0.3172, 0.1667, 0.9673], ["O", 0.579, 0.6592, 0.9066], ["La", 0.3764, 0.077, 0.9334], ["La", 0.6225, 0.1465, 0.6882], ["O", 0.2508, 0.391, 0.8885], ["La", 0.2588, 0.9855, 0.684], ["O", 0.3715, 0.0989, 0.7748], ["La", 0.2802, 0.528, 0.7696], ["La", 0.5485, 0.8387, 0.9357], ["La", 0.5884, 0.4789, 0.7006], ["O", 0.0742, 0.5062, 0.6685], ["N", 0.0134, 0.6221, 0.8428], ["La", 0.4637, 0.1613, 0.8203], ["N", 0.0022, 0.4949, 0.6033], ["O", 0.1277, 0.0909, 0.6597], ["O", 0.8194, 0.8787, 0.6476], ["La", 0.5692, 0.8183, 0.8192], ["N", 0.7765, 0.0127, 0.9101], ["O", 0.13, 0.2821, 0.9675], ["O", 0.116, 0.2538, 0.7578], ["O", 0.7891, 0.0687, 0.709], ["La", 0.4748, 0.5317, 0.8667], ["La", 0.2417, 0.8452, 0.7572], ["N", 0.12, 0.9544, 0.7271], ["N", 0.1577, 0.3025, 0.6015], ["La", 0.5919, 0.6985, 0.628], ["O", 0.4306, 0.7903, 0.7784], ["O", 0.0777, 0.4112, 0.8042], ["N", 0.7184, 0.8466, 0.9639], ["O", 0.81, 0.7048, 0.7079], ["N", 0.0022, 0.49, 0.9602], ["La", 0.8947, 0.4652, 0.7932], ["La", 0.2106, 0.6811, 0.6315], ["N", 0.0811, 0.9909, 0.9078], ["O", 0.5982, 0.2948, 0.9084], ["La", 0.1069, 0.4468, 0.8527], ["La", 0.769, 0.1164, 0.8698], ["O", 0.7124, 0.3392, 0.8243], ["O", 0.1752, 0.8319, 0.5975], ["O", 0.4431, 0.0079, 0.6542], ["La", 0.179, 0.1514, 0.8709], ["La", 0.9093, 0.9495, 0.6872], ["O", 0.7291, 0.7462, 0.8456], ["La", 0.0636, 0.7009, 0.9343], ["O", 0.4025, 0.6663, 0.6569], ["N", 0.9742, 0.7227, 0.7806], ["O", 0.4397, 0.2186, 0.7013], ["La", 0.886, 0.8197, 0.7515], ["O", 0.3184, 0.844, 0.9091], ["O", 0.4954, 0.4935, 0.5973], ["N", 0.4114, 0.8989, 0.7181], ["La", 0.2656, 0.4645, 0.9393], ["O", 0.8607, 0.6739, 0.9657], ["N", 0.3418, 0.1415, 0.6002], ["La", 0.6523, 0.52, 0.9389], ["O", 0.8322, 0.1544, 0.9678], ["O", 0.2213, 0.9792, 0.8407], ["La", 0.9623, 0.3068, 0.7284], ["N", 0.1333, 0.5708, 0.7379], ["O", 0.7796, 0.3965, 0.705], ["La", 0.9784, 0.2956, 0.6302], ["O", 0.0616, 0.7775, 0.6575], ["N", 0.8326, 0.6916, 0.6011], ["O", 0.3603, 0.688, 0.5967], ["N", 0.462, 0.4941, 0.9633], ["La", 0.3405, 0.6501, 0.702], ["N", 0.9009, 0.3495, 0.8844], ["O", 0.409, 0.3039, 0.8468]]}, "definitions": "The barrier for holes is the channel's valence edge less the insulator's, and that for electrons is the insulator's conduction edge less the channel's. By our own rule, the glass's valence edge passes over one filled level for every 20 anions, which in oxides usually puts it 0.2 to 0.7 eV under the highest, and with nitrogen can put it further. Its conduction edge passes over up to as many empty levels that are spread over fewer than ten atoms.", "run_times": ["r²SCAN and HSE06 on the channel's crystal (8 atoms): 8 s on 16 vCPUs (Intel Xeon).", "melt, quench and vibrations of the glass with PET-MAD, 6 runs (92 atoms): 809 to 1,671 s each on 4 vCPUs (AMD EPYC, Intel Xeon).", "r²SCAN relaxation of the glass in the DFT code, 6 runs (92 atoms): 412 to 1,314 s each on 16 vCPUs (AMD EPYC).", "levels of the glass in the DFT code, once with HSE06 and twice with dielectric-dependent PBE0, 6 runs (92 atoms): 327 to 481 s each on 16 vCPUs (AMD EPYC).", "melt and quench of the insulator on the channel with PET-MAD, 10 runs (266 atoms): 632 to 1,019 s each on 16 vCPUs (AMD EPYC, Intel Xeon).", "r²SCAN relaxation of the stack in the DFT code, 10 runs (362 atoms): 294 to 663 s each on 16 vCPUs (AMD EPYC, Intel Xeon)."]}